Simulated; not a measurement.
{"formula": "Ba2V2O7", "space_group": "P-1", "property": "dielectric response", "method": {"name": "r²SCAN perturbation theory, at 0 K", "program": "dft", "known_error": "In our tests against measurements, in r²SCAN, electronic permittivities under 5, in transition metals' compounds, were typically 10% off (4 crystals), and static ones under 20 were 4% off (85, mostly measured at room temperature)."}, "notes": ["The indices and the reflectance, at normal incidence, hold well below the gap and above the vibrations, and the polarisability is by Clausius and Mossotti's relation. A single permittivity is a mean over directions, and the single index and the reflectance follow from the mean electronic permittivity. The principal indices are listed lowest first, and the birefringence is their spread.", "Tensors have x along a and y in the plane of a and b, and a Born tensor is that of the atom at its site's listed position, with a row for each direction of the field. An element's sites are numbered in the structure's order.", "The listed frequencies are harmonic, at Γ and transverse, with each degenerate set given once. Stability away from Γ wasn't calculated.", "The remaining notes are on the crystal's structure and ground state.", "In our tests on thirteen oxides of pentavalent V, the gap in r²SCAN was from 13% narrower than the measured one to 30% wider, and more often wider."], "caution": "The crystal's structure or ground state is in some doubt; see the notes after the results.", "values": {"static_permittivity": 10.2, "electronic_permittivity": 3.41, "ionic_permittivity": 6.76, "refractive_index": 1.85, "principal_refractive_indices": [1.825, 1.834, 1.88], "birefringence": 0.055, "reflectance_below_the_gap": 0.088, "electronic_polarisability_Å3_per_formula_unit": 19.2, "static_permittivity_tensor": [[10.2, 0, 0.4], [0, 10.3, -0.5], [0.4, -0.5, 10.0]], "electronic_permittivity_tensor": [[3.37, -0.01, 0.06], [-0.01, 3.35, 0.03], [0.06, 0.03, 3.51]], "born_charges_e": [{"site": "Ba1", "mean": 2.91, "tensor": [[2.76, -0.27, -0.09], [0.02, 3.01, 0.13], [0.02, 0.18, 2.95]]}, {"site": "Ba2", "mean": 2.89, "tensor": [[2.79, 0.35, -0.11], [-0.02, 2.78, -0.02], [-0.09, -0.11, 3.1]]}, {"site": "Ba3", "mean": 2.83, "tensor": [[2.86, 0.17, 0.22], [-0.2, 2.7, -0.24], [0.31, -0.09, 2.93]]}, {"site": "Ba4", "mean": 2.86, "tensor": [[3.03, -0.03, 0.12], [0.15, 2.64, 0.14], [0.24, 0.03, 2.91]]}, {"site": "V1", "mean": 3.41, "tensor": [[3.66, 0.36, -0.13], [-0.2, 3.0, 0.43], [-0.29, -0.23, 3.57]]}, {"site": "V2", "mean": 3.38, "tensor": [[2.99, 0.03, 0.48], [-0.23, 3.59, 0.26], [-0.03, 0.28, 3.57]]}, {"site": "V3", "mean": 3.4, "tensor": [[3.05, -0.34, -0.09], [0.16, 3.51, -0.15], [0.47, 0.02, 3.63]]}, {"site": "V4", "mean": 3.39, "tensor": [[3.5, -0.4, 0.27], [0.32, 3.03, -0.09], [-0.04, 0.41, 3.63]]}, {"site": "O1", "mean": -1.82, "tensor": [[-2.4, -1.01, -0.45], [-0.71, -1.69, -0.21], [-0.44, -0.31, -1.39]]}, {"site": "O2", "mean": -1.76, "tensor": [[-2.45, -0.56, -0.77], [-0.58, -1.26, -0.42], [-0.78, -0.38, -1.57]]}, {"site": "O3", "mean": -1.65, "tensor": [[-1.13, 0.45, 0.31], [0.6, -2.31, -0.86], [0.41, -0.71, -1.49]]}, {"site": "O4", "mean": -1.99, "tensor": [[-1.21, -0.29, -0.15], [-0.27, -1.89, -1.6], [-0.27, -1.64, -2.88]]}, {"site": "O5", "mean": -1.75, "tensor": [[-1.85, 0.3, 0.84], [0.31, -1.06, -0.57], [0.71, -0.48, -2.35]]}, {"site": "O6", "mean": -1.78, "tensor": [[-1.93, 0.43, -0.59], [0.37, -1.48, 0.5], [-0.59, 0.65, -1.94]]}, {"site": "O7", "mean": -1.59, "tensor": [[-1.33, -0.25, 0.38], [-0.44, -1.74, 0.66], [0.58, 0.64, -1.69]]}, {"site": "O8", "mean": -1.97, "tensor": [[-1.87, 0.18, 1.51], [0.21, -1.22, -0.13], [1.65, -0.23, -2.83]]}, {"site": "O9", "mean": -1.85, "tensor": [[-1.89, -0.79, -0.57], [-0.86, -2.05, -0.56], [-0.65, -0.68, -1.62]]}, {"site": "O10", "mean": -1.87, "tensor": [[-1.86, 0.75, -0.2], [0.96, -2.32, 0.44], [-0.31, 0.41, -1.42]]}, {"site": "O11", "mean": -1.7, "tensor": [[-0.92, -0.46, 0.13], [-0.71, -2.54, 0.78], [0.19, 0.78, -1.65]]}, {"site": "O12", "mean": -1.86, "tensor": [[-2.26, 0.8, -0.64], [0.93, -1.77, 0.49], [-0.81, 0.5, -1.55]]}, {"site": "O13", "mean": -1.74, "tensor": [[-2.49, 0.87, -0.8], [0.62, -1.07, 0.22], [-0.7, 0.26, -1.68]]}, {"site": "O14", "mean": -1.72, "tensor": [[-1.04, -0.3, 0.32], [-0.42, -1.86, 0.8], [0.4, 0.71, -2.24]]}], "infrared_active_frequencies_cm-1": [40, 47, 56, 58, 68, 79, 89, 96, 102, 108, 111, 115, 121, 125, 130, 140, 142, 147, 157, 164, 169, 172, 180, 182, 185, 188, 198, 228, 242, 247, 257, 260, 266, 327, 328, 345, 353, 362, 368, 376, 378, 382, 385, 396, 398, 407, 414, 578, 581, 727, 761, 822, 828, 842, 857, 861, 870, 881, 893, 894, 898, 917, 935], "permittivity_that_each_adds": [0.07, 0.17, 0.35, 0.11, 0.06, 0.23, 0.24, 0.38, 0.04, 0.18, 0.38, 0.1, 0.83, 0.64, 0.52, 0.04, 0.39, 0.13, 0.17, 0.02, 0.04, 0.09, 0.08, 0.16, 0.04, 0.1, 0.03, 0.04, 0.02, 0.0, 0.04, 0.0, 0.0, 0.0, 0.01, 0.0, 0.0, 0.01, 0.02, 0.04, 0.03, 0.0, 0.01, 0.03, 0.01, 0.0, 0.01, 0.01, 0.01, 0.24, 0.09, 0.12, 0.16, 0.03, 0.04, 0.02, 0.04, 0.04, 0.02, 0.0, 0.02, 0.01, 0.01], "other_optical_frequencies_cm-1": [38, 49, 53, 58, 64, 66, 73, 78, 82, 90, 99, 105, 108, 117, 122, 123, 130, 136, 139, 143, 144, 149, 165, 171, 178, 179, 181, 188, 193, 199, 231, 243, 248, 253, 264, 276, 335, 339, 343, 353, 369, 376, 377, 383, 387, 393, 396, 397, 408, 411, 581, 584, 725, 732, 823, 838, 848, 855, 864, 871, 881, 890, 898, 910, 913, 917], "highest_polar_longitudinal_frequency_cm-1": 954}, "measured": ["Measured: static permittivity 7 (ceramic, at microwave frequency).", "Measured: static permittivity 7 (ceramic, microwave frequency).", "Measured: static permittivity 7 (ceramic, microwave frequency, sintered at 950 C)."], "structure": {"cell": {"a": 7.337, "b": 7.343, "c": 13.572, "alpha": 80.78, "beta": 87.63, "gamma": 89.58}, "sites": [["Ba", "2i", 0.0863, 0.3308, 0.1576], ["Ba", "2i", 0.229, 0.741, 0.345], ["Ba", "2i", 0.3303, 0.2845, 0.8582], ["Ba", "2i", 0.3604, 0.8704, 0.6416], ["V", "2i", 0.1575, 0.8092, 0.0842], ["V", "2i", 0.172, 0.1962, 0.4134], ["V", "2i", 0.23, 0.4011, 0.6036], ["V", "2i", 0.433, 0.8026, 0.8942], ["O", "2i", 0.0049, 0.3233, 0.9541], ["O", "2i", 0.0078, 0.1196, 0.3478], ["O", "2i", 0.0563, 0.9517, 0.1535], ["O", "2i", 0.0911, 0.2853, 0.5249], ["O", "2i", 0.0935, 0.4419, 0.701], ["O", "2i", 0.2912, 0.6626, 0.1586], ["O", "2i", 0.2951, 0.3526, 0.3358], ["O", "2i", 0.2977, 0.9228, 0.9782], ["O", "2i", 0.2992, 0.6676, 0.8361], ["O", "2i", 0.3147, 0.0165, 0.4473], ["O", "2i", 0.3127, 0.598, 0.5393], ["O", "2i", 0.3975, 0.2603, 0.6536], ["O", "2i", 0.3973, 0.3173, 0.0477], ["O", "2i", 0.4803, 0.0331, 0.1957]], "relaxed_in": "r²SCAN", "starting_structure": "a calculated one from the Materials Project"}, "ground_state": {"method": "r²SCAN", "program": "dft", "energy_above_hull_meV_per_atom": 0, "magnetic_order": "none"}, "notes_on_the_results": {"notes": ["Of the 6.76 that the ions add to the mean permittivity, 0.83 comes from the vibration at 121 cm⁻¹ (kinetic energy 43% O, 34% Ba and 23% V) and 0.64 from that at 125 cm⁻¹ (45% Ba, 34% O and 21% V). The lowest vibration that adds 0.1 or more is at 47 cm⁻¹ (69% Ba, 17% O and 14% V), and adds 0.17. The polar vibrations' mean frequency, weighted by what each adds and taken over inverse squares, is 107 cm⁻¹. That leaves out those under 47 cm⁻¹, which together add only 0.07.", "The lowest optical vibration's kinetic energy is 75% Ba, 14% O and 12% V, and the highest one's 74% O and 26% V.", "The structure's symmetry forbids piezoelectricity.", "The remaining notes are on the crystal's structure and ground state.", "Learned potentials relaxed some other structures of this formula and put them higher, and DFT didn't calculate them, so one may still be lower."]}, "run_times": {"this_property": ["r²SCAN DFPT Γ-point phonons, permittivity and Born charges with their ground state (44 atoms, 18 k-points): 11 min on one H100 GPU."]}}